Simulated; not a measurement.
{"material": "TaPt₃ on InGaAs₂(110)", "family": "metallic compounds on III–V and II–VI semiconductors", "design": {"semiconductor": "InGaAs2", "face": "(110)", "contact": "TaPt3"}, "name": "TaPt₃ on InGaAs₂(110)", "semiconductor": "InGaAs2", "semiconductor_face": "(110)", "contact": "TaPt3", "contact_structure": "relaxed from COD 1523695", "contact_space_group": "P2_1/m", "spin": "none, so any magnetic order is left out", "terminating_element": null, "segregated_element": null, "method": "Periodic cells of alternating semiconductor and contact, each with two interfaces and its own orientation of the contact, which takes the strain. The learned potential PET-MAD chose each cell's endings and arrangement. Our DFT code then relaxed all but the semiconductor's middle in r²SCAN (PAW, 480 eV). A barrier joins r²SCAN's Fermi level to the bulk's HSE06 band edges through the electrostatic potential in that middle, with spin–orbit coupling in the valence edge. It and the interface energy are means of the cell's two interfaces. The interface energy is against the bulk semiconductor and the strained contact, whose strain energy is the learned potential's, at the chemical potentials given, which are in the middle of any range that is left free, and against the pure element for any added atoms. That with no reservoir has each cell at the potentials that favour it least, of those that the two crystals allow with the difference between the two mixed elements held as given. A relaxation has settled once its forces are under 0.12 eV/Å and the next step promises under 0.03 eV, or once they are under 0.35 eV/Å and two steps have gained under 0.03 eV.", "check_against_measurements": {"summary": "This method failed its comparison with measurements on such contacts. Against 47 published barriers of cleanly laid contacts on III–V crystals, nearly all pure metals and two on an antimony-covered face, it was 0.30 eV off (root mean square), and 0.19 eV too low on average. The difference between two contacts on one crystal was 0.22 eV off, which is worse than the 0.17 eV of predicting none, though the difference between two semiconductors under one metal did beat that. These compounds, the ordered alloys and interface energies are unchecked. So these values are this method's, and aren't known to be a real contact's.", "properties": {}}, "notes": ["with one cell, the barrier is that of the arrangement found, and another search could give a different one", "arsenic's chemical potential is against its layers as r²SCAN relaxed them, which lie much further apart than in grey arsenic", "every interface is clean and at 0 K; the search lets the outer 3 to 4 Å of each crystal mix, which for a reactive metal can take up most or all of the contact, as that may be only 11 Å thick", "the search is short and can miss the lowest arrangement, and the barriers have no image lowering or band bending", "the k-mesh is shifted to leave out the zone's centre, so states at a band's very edge aren't sampled; a negative barrier means that the Fermi level lies in the band, and its size is rough", "VASP supplied the band edges' small steps from the k-mesh to the true extrema, and the spin–orbit shift", "the two mixed elements' chemical potentials differ as the energies of formation of InAs and GaAs do, or as nearly as the contact allows", "InGaAs₂ is an ordered crystal, which stands for the alloy with equal parts"], "caution": "Some of these results are doubtful; see the notes after them.", "electron_barrier_eV": 0.01, "hole_barrier_eV": 0.51, "hse06_band_gap_eV": 0.52, "interface_energy_J_per_m2": 0.86, "interface_energy_with_no_reservoir_J_per_m2": 1.3, "values_are": "means over the cells", "cells_without_a_result": 0, "barrier_standard_error_eV": 0.14, "barrier_standard_error_is": "from the 0.14 eV by which such a contact's cells usually scatter", "chemical_potentials_against_the_elements_eV": {"In": -0.36, "Ga": -0.49, "As": -0.36, "Ta": -1.54, "Pt": -0.51}, "cells": [{"contact_face": "(010)", "contact_strains_percent": [5.2, 4.2], "area_angstrom2": 98.4, "formula": "As52Ga25In29Pt81Ta24", "electron_barrier_eV": 0.01, "hole_barrier_eV": 0.51, "interface_energy_J_per_m2": 0.86, "k_mesh": [4, 4, 1], "largest_force_eV_per_angstrom": 0.094, "relaxation_settled": true, "thickest_mixed_layer_angstrom": 0.9, "contact_atoms": 105, "contact_atoms_over_3.6_angstrom_from_the_semiconductors": 73, "structure_from_the_learned_potential": {"lattice_angstrom": [[8.308, 5.92, 0.0], [-8.308, 5.92, 0.0], [-0.118, -2.999, 45.11]], "species": ["Pt", "Pt", "Pt", "Pt", "Pt", "Pt", "Pt", "Pt", "Ta", "Pt", "Ta", "Ta", "Pt", "Pt", "Ta", "Pt", "Pt", "Pt", "Pt", "Pt", "Pt", "Pt", "Pt", "Pt", "As", "As", "In", "In", "In", "Pt", "As", "In", "As", "Ga", "As", "Ga", "Ga", "Ga", "As", "As", "As", "Ga", "As", "In", "As", "As", "As", "In", "In", "In", "Ga", "Ga", "Ga", "Ga", "As", "As", "As", "As", "As", "In", "As", "In", "As", "In", "As", "In", "Ga", "As", "Ga", "As", "Ga", "As", "Ga", "As", "As", "In", "As", "In", "As", "In", "As", "In", "Ga", "As", "Ga", "As", "Ga", "As", "Ga", "As", "As", "In", "As", "In", "As", "In", "As", "In", "Ga", "As", "Ga", "As", "Ga", "As", "Ga", "As", "As", "As", "As", "As", "In", "In", "In", "In", "Ga", "Ga", "Ga", "As", "Ga", "As", "As", "As", "As", "As", "As", "In", "In", "As", "In", "In", "Pt", "Pt", "In", "Pt", "Pt", "Pt", "Pt", "Pt", "Pt", "Pt", "Pt", "Pt", "Ta", "Pt", "Ta", "Ta", "Ta", "Pt", "Pt", "Pt", "Pt", "Pt", "Pt", "Pt", "Pt", "Pt", "Pt", "Pt", "Pt", "Ta", "Ta", "Ta", "Ta", "Pt", "Pt", "Pt", "Pt", "Pt", "Pt", "Pt", "Pt", "Ta", "Ta", "Pt", "Pt", "Pt", "Pt", "Ta", "Ta", "Pt", "Pt", "Pt", "Pt", "Pt", "Pt", "Pt", "Pt", "Pt", "Pt", "Pt", "Pt", "Ta", "Ta", "Ta", "Ta", "Pt", "Pt", "Pt", "Pt", "Pt", "Pt", "Pt", "Pt", "Ta", "Ta", "Pt", "Pt", "Pt", "Pt", "Ta", "Ta"], "cartesian_positions_angstrom": [[-3.875, 6.368, -18.285], [5.782, 7.353, -18.263], [3.05, 8.335, -18.242], [4.382, 3.384, -18.233], [-1.169, 5.292, -18.2], [1.62, 4.407, -18.186], [0.206, 0.401, -18.134], [0.288, 9.337, -18.108], [2.336, 1.833, -16.944], [3.748, 5.807, -16.922], [-3.278, 3.915, -16.951], [6.379, 4.831, -16.942], [-0.418, 2.859, -16.855], [-1.738, 7.893, -16.877], [0.865, 6.852, -16.845], [-5.873, 4.896, -16.771], [-3.888, 6.436, -15.604], [5.644, 7.389, -15.571], [2.858, 8.089, -15.539], [1.648, 4.453, -15.471], [-1.022, 5.362, -15.472], [4.302, 3.388, -15.486], [0.382, 0.632, -15.396], [0.162, 9.348, -15.258], [-2.937, 3.884, -14.403], [6.336, 4.691, -14.378], [-1.849, 7.672, -14.133], [3.578, 5.783, -14.067], [-5.751, 7.79, -13.956], [-5.049, 4.761, -13.672], [0.207, 4.529, -13.519], [-0.95, 2.125, -13.584], [0.852, 11.006, -13.483], [1.936, 8.564, -13.374], [-2.16, 7.106, -11.58], [-4.327, 5.733, -11.511], [4.116, 5.998, -11.469], [-0.023, 5.877, -11.376], [-6.173, 7.401, -11.366], [6.316, 7.202, -11.354], [1.963, 7.344, -11.304], [0.108, 11.864, -11.177], [4.196, 4.61, -9.413], [-2.108, 8.82, -9.527], [-4.135, 4.536, -9.346], [-0.002, 4.568, -9.297], [-0.009, 10.406, -9.251], [-2.05, 2.958, -9.352], [2.113, 3.064, -9.302], [2.096, 8.909, -9.223], [-4.143, 5.925, -7.275], [4.188, 5.908, -7.271], [-0.028, 5.944, -7.244], [-0.012, 11.856, -7.237], [-2.09, 7.325, -7.331], [-6.227, 7.289, -7.291], [6.236, 7.295, -7.266], [2.091, 7.24, -7.234], [-4.154, 4.557, -5.193], [2.077, 8.88, -5.193], [0.0, 10.478, -5.193], [-2.077, 8.88, -5.193], [0.0, 4.557, -5.193], [-2.077, 2.96, -5.193], [4.154, 4.557, -5.193], [2.077, 2.96, -5.193], [-4.154, 5.92, -3.116], [2.077, 7.283, -3.116], [-8.308, 5.92, -3.116], [-2.077, 7.283, -3.116], [0.0, 5.92, -3.116], [6.231, 7.283, -3.116], [4.154, 5.92, -3.116], [-6.231, 7.283, -3.116], [-4.154, 4.557, -1.038], [2.077, 8.88, -1.038], [0.0, 10.478, -1.038], [-2.077, 8.88, -1.038], [0.0, 4.557, -1.038], [-2.077, 2.96, -1.038], [4.154, 4.557, -1.038], [2.077, 2.96, -1.038], [-4.154, 5.92, 1.038], [2.077, 7.283, 1.038], [-8.308, 5.92, 1.038], [-2.077, 7.283, 1.038], [0.0, 5.92, 1.038], [6.231, 7.283, 1.038], [4.154, 5.92, 1.038], [-6.231, 7.283, 1.038], [-4.154, 4.557, 3.116], [2.077, 8.88, 3.116], [0.0, 10.478, 3.116], [-2.077, 8.88, 3.116], [0.0, 4.557, 3.116], [-2.077, 2.96, 3.116], [4.154, 4.557, 3.116], [2.077, 2.96, 3.116], [-4.154, 5.92, 5.193], [2.077, 7.283, 5.193], [-8.308, 5.92, 5.193], [-2.077, 7.283, 5.193], [0.0, 5.92, 5.193], [6.231, 7.283, 5.193], [4.154, 5.92, 5.193], [-6.231, 7.283, 5.193], [4.161, 4.473, 7.145], [-0.038, 4.516, 7.213], [-4.16, 4.541, 7.265], [0.003, 10.505, 7.345], [2.049, 2.97, 7.229], [2.058, 8.903, 7.267], [-2.039, 8.863, 7.314], [-2.109, 2.912, 7.344], [4.21, 5.842, 9.125], [-0.005, 5.935, 9.179], [-4.198, 5.963, 9.263], [2.114, 7.227, 9.293], [0.081, 11.879, 9.438], [-6.212, 7.408, 9.35], [-2.082, 7.263, 9.431], [6.236, 7.222, 9.5], [4.32, 4.313, 11.182], [0.134, 4.783, 11.345], [-4.757, 4.91, 11.557], [2.066, 2.906, 11.613], [1.889, 7.952, 11.784], [0.874, 11.087, 11.814], [5.103, 6.909, 11.924], [-2.009, 7.801, 12.015], [-2.098, 4.735, 12.3], [4.017, 9.03, 13.162], [-1.002, 2.451, 13.281], [0.031, 9.282, 13.284], [0.339, 6.269, 13.316], [3.003, 5.134, 13.286], [5.661, 4.358, 13.309], [-4.133, 6.393, 13.367], [-6.954, 7.028, 13.382], [5.089, 6.807, 14.655], [0.932, 3.865, 14.711], [-2.047, 7.753, 14.736], [-4.73, 8.759, 14.724], [2.143, 10.606, 14.746], [2.189, 7.774, 14.786], [-0.546, 11.537, 14.781], [-1.986, 5.061, 14.836], [-3.939, 3.356, 15.955], [-1.231, 2.387, 16.024], [0.132, 6.285, 16.044], [2.943, 5.384, 16.018], [5.632, 4.347, 16.032], [0.086, 9.199, 16.061], [1.497, 1.411, 16.072], [-4.084, 6.303, 16.091], [-0.544, 11.697, 17.385], [-4.715, 8.748, 17.377], [2.304, 7.861, 17.412], [-1.864, 4.856, 17.467], [0.791, 3.833, 17.37], [4.968, 6.84, 17.355], [-1.964, 7.738, 17.425], [-6.104, 4.775, 17.375], [0.106, 9.259, 18.771], [-4.056, 6.309, 18.779], [5.657, 4.364, 18.743], [1.511, 1.395, 18.781], [2.909, 5.277, 18.741], [-1.221, 2.303, 18.772], [0.177, 6.318, 18.784], [-3.981, 3.356, 18.739], [-0.51, 11.712, 20.147], [-4.672, 8.771, 20.12], [0.799, 3.88, 20.129], [4.95, 6.837, 20.084], [-2.015, 7.734, 20.121], [-6.174, 4.764, 20.128], [2.225, 7.831, 20.155], [-1.929, 4.886, 20.156], [0.162, 6.311, 21.496], [-3.992, 3.354, 21.448], [2.917, 5.301, 21.453], [-1.254, 2.317, 21.477], [5.667, 4.379, 21.454], [1.505, 1.415, 21.484], [0.098, 9.251, 21.491], [-4.051, 6.302, 21.479], [-0.52, 11.694, 22.832], [-4.694, 8.743, 22.808], [2.273, 7.847, 22.841], [-1.869, 4.882, 22.843], [0.773, 3.848, 22.827], [4.924, 6.816, 22.796], [-1.963, 7.732, 22.821], [-6.121, 4.78, 22.811], [0.104, 9.251, 24.208], [-4.074, 6.295, 24.164], [5.659, 4.376, 24.15], [1.506, 1.424, 24.198], [2.881, 5.26, 24.159], [-1.225, 2.337, 24.188], [0.182, 6.302, 24.238], [-3.998, 3.362, 24.152], [-0.521, 11.721, 25.598], [-4.674, 8.765, 25.532], [0.786, 3.882, 25.613], [4.948, 6.836, 25.455], [-2.006, 7.721, 25.477], [-6.196, 4.77, 25.543], [2.2, 7.826, 25.646], [-1.921, 4.872, 25.568]]}, "structure_relaxed_in_r2scan": {"lattice_angstrom": [[8.308, 5.92, 0.0], [-8.308, 5.92, 0.0], [-0.109, -3.005, 45.053]], "species": ["Pt", "Pt", "Pt", "Pt", "Pt", "Pt", "Pt", "Pt", "Ta", "Pt", "Ta", "Ta", "Pt", "Pt", "Ta", "Pt", "Pt", "Pt", "Pt", "Pt", "Pt", "Pt", "Pt", "Pt", "As", "As", "In", "In", "In", "Pt", "As", "In", "As", "Ga", "As", "Ga", "Ga", "Ga", "As", "As", "As", "Ga", "As", "In", "As", "As", "As", "In", "In", "In", "Ga", "Ga", "Ga", "Ga", "As", "As", "As", "As", "As", "In", "As", "In", "As", "In", "As", "In", "Ga", "As", "Ga", "As", "Ga", "As", "Ga", "As", "As", "In", "As", "In", "As", "In", "As", "In", "Ga", "As", "Ga", "As", "Ga", "As", "Ga", "As", "As", "In", "As", "In", "As", "In", "As", "In", "Ga", "As", "Ga", "As", "Ga", "As", "Ga", "As", "As", "As", "As", "As", "In", "In", "In", "In", "Ga", "Ga", "Ga", "As", "Ga", "As", "As", "As", "As", "As", "As", "In", "In", "As", "In", "In", "Pt", "Pt", "In", "Pt", "Pt", "Pt", "Pt", "Pt", "Pt", "Pt", "Pt", "Pt", "Ta", "Pt", "Ta", "Ta", "Ta", "Pt", "Pt", "Pt", "Pt", "Pt", "Pt", "Pt", "Pt", "Pt", "Pt", "Pt", "Pt", "Ta", "Ta", "Ta", "Ta", "Pt", "Pt", "Pt", "Pt", "Pt", "Pt", "Pt", "Pt", "Ta", "Ta", "Pt", "Pt", "Pt", "Pt", "Ta", "Ta", "Pt", "Pt", "Pt", "Pt", "Pt", "Pt", "Pt", "Pt", "Pt", "Pt", "Pt", "Pt", "Ta", "Ta", "Ta", "Ta", "Pt", "Pt", "Pt", "Pt", "Pt", "Pt", "Pt", "Pt", "Ta", "Ta", "Pt", "Pt", "Pt", "Pt", "Ta", "Ta"], "cartesian_positions_angstrom": [[-3.863, 6.381, -18.258], [5.764, 7.356, -18.249], [3.059, 8.371, -18.219], [4.35, 3.378, -18.216], [-1.176, 5.299, -18.181], [1.59, 4.443, -18.15], [0.184, 0.419, -18.132], [0.307, 9.347, -18.09], [2.304, 1.823, -16.906], [3.712, 5.826, -16.944], [-3.287, 3.959, -16.931], [6.384, 4.837, -16.964], [-0.418, 2.873, -16.848], [-1.706, 7.907, -16.885], [0.864, 6.86, -16.836], [-5.873, 4.945, -16.795], [-3.924, 6.508, -15.579], [5.614, 7.429, -15.578], [2.845, 8.074, -15.522], [1.628, 4.416, -15.439], [-1.011, 5.364, -15.454], [4.346, 3.428, -15.501], [0.327, 0.59, -15.393], [0.167, 9.339, -15.254], [-2.903, 3.882, -14.404], [6.353, 4.735, -14.397], [-1.837, 7.658, -14.136], [3.559, 5.775, -14.08], [-5.786, 7.883, -13.969], [-5.016, 4.706, -13.664], [0.181, 4.499, -13.476], [-0.961, 2.096, -13.558], [0.887, 11.004, -13.478], [1.897, 8.542, -13.375], [-2.147, 7.11, -11.573], [-4.317, 5.74, -11.534], [4.124, 5.959, -11.504], [-0.018, 5.869, -11.358], [-6.168, 7.396, -11.38], [6.326, 7.161, -11.324], [1.963, 7.336, -11.306], [0.13, 11.84, -11.18], [4.195, 4.605, -9.408], [-2.101, 8.825, -9.527], [-4.131, 4.536, -9.356], [-0.004, 4.559, -9.28], [0.002, 10.398, -9.237], [-2.048, 2.953, -9.36], [2.112, 3.056, -9.304], [2.107, 8.9, -9.234], [-4.139, 5.918, -7.284], [4.188, 5.905, -7.277], [-0.026, 5.945, -7.247], [-0.014, 11.856, -7.243], [-2.091, 7.324, -7.329], [-6.225, 7.282, -7.291], [6.231, 7.295, -7.265], [2.094, 7.238, -7.234], [-4.154, 4.557, -5.193], [2.077, 8.88, -5.193], [0.0, 10.478, -5.193], [-2.077, 8.88, -5.193], [0.0, 4.557, -5.193], [-2.077, 2.96, -5.193], [4.154, 4.557, -5.193], [2.077, 2.96, -5.193], [-4.154, 5.92, -3.116], [2.077, 7.283, -3.116], [-8.308, 5.92, -3.116], [-2.077, 7.283, -3.116], [0.0, 5.92, -3.116], [6.231, 7.283, -3.116], [4.154, 5.92, -3.116], [-6.231, 7.283, -3.116], [-4.154, 4.557, -1.038], [2.077, 8.88, -1.038], [0.0, 10.478, -1.038], [-2.077, 8.88, -1.038], [0.0, 4.557, -1.038], [-2.077, 2.96, -1.038], [4.154, 4.557, -1.038], [2.077, 2.96, -1.038], [-4.154, 5.92, 1.038], [2.077, 7.283, 1.038], [-8.308, 5.92, 1.038], [-2.077, 7.283, 1.038], [0.0, 5.92, 1.038], [6.231, 7.283, 1.038], [4.154, 5.92, 1.038], [-6.231, 7.283, 1.038], [-4.154, 4.557, 3.116], [2.077, 8.88, 3.116], [0.0, 10.478, 3.116], [-2.077, 8.88, 3.116], [0.0, 4.557, 3.116], [-2.077, 2.96, 3.116], [4.154, 4.557, 3.116], [2.077, 2.96, 3.116], [-4.154, 5.92, 5.193], [2.077, 7.283, 5.193], [-8.308, 5.92, 5.193], [-2.077, 7.283, 5.193], [0.0, 5.92, 5.193], [6.231, 7.283, 5.193], [4.154, 5.92, 5.193], [-6.231, 7.283, 5.193], [4.16, 4.477, 7.146], [-0.036, 4.52, 7.206], [-4.152, 4.554, 7.268], [0.006, 10.514, 7.336], [2.05, 2.968, 7.243], [2.065, 8.912, 7.277], [-2.036, 8.869, 7.316], [-2.103, 2.913, 7.35], [4.214, 5.858, 9.135], [-0.023, 5.936, 9.19], [-4.204, 5.96, 9.296], [2.109, 7.223, 9.292], [0.068, 11.871, 9.461], [-6.222, 7.404, 9.364], [-2.091, 7.272, 9.427], [6.236, 7.245, 9.496], [4.32, 4.329, 11.154], [0.131, 4.768, 11.346], [-4.765, 4.892, 11.572], [2.068, 2.919, 11.647], [1.928, 7.905, 11.817], [0.852, 11.042, 11.821], [5.132, 6.884, 11.956], [-1.999, 7.843, 12.022], [-2.095, 4.746, 12.343], [4.051, 9.014, 13.187], [-0.998, 2.423, 13.291], [0.025, 9.234, 13.287], [0.328, 6.238, 13.326], [3.019, 5.13, 13.287], [5.676, 4.394, 13.296], [-4.117, 6.399, 13.362], [-6.939, 6.987, 13.383], [5.076, 6.798, 14.712], [0.925, 3.868, 14.718], [-2.093, 7.776, 14.765], [-4.74, 8.746, 14.706], [2.132, 10.574, 14.768], [2.184, 7.76, 14.785], [-0.54, 11.503, 14.756], [-2.0, 5.08, 14.852], [-3.913, 3.349, 15.971], [-1.217, 2.379, 16.017], [0.129, 6.298, 16.039], [2.926, 5.362, 16.018], [5.639, 4.354, 16.026], [0.08, 9.202, 16.071], [1.513, 1.432, 16.049], [-4.09, 6.278, 16.086], [-0.558, 11.697, 17.382], [-4.704, 8.728, 17.372], [2.333, 7.866, 17.407], [-1.81, 4.84, 17.473], [0.81, 3.827, 17.347], [4.962, 6.829, 17.35], [-1.954, 7.698, 17.423], [-6.109, 4.752, 17.373], [0.102, 9.255, 18.769], [-4.065, 6.309, 18.768], [5.646, 4.36, 18.723], [1.5, 1.395, 18.748], [2.913, 5.288, 18.734], [-1.208, 2.3, 18.756], [0.174, 6.316, 18.77], [-3.976, 3.366, 18.731], [-0.526, 11.72, 20.127], [-4.684, 8.777, 20.104], [0.808, 3.892, 20.126], [4.961, 6.853, 20.076], [-2.055, 7.732, 20.111], [-6.21, 4.76, 20.121], [2.212, 7.847, 20.124], [-1.943, 4.921, 20.14], [0.175, 6.32, 21.484], [-3.987, 3.363, 21.434], [2.93, 5.305, 21.431], [-1.257, 2.317, 21.453], [5.66, 4.382, 21.438], [1.491, 1.411, 21.468], [0.09, 9.253, 21.471], [-4.059, 6.306, 21.459], [-0.538, 11.683, 22.808], [-4.704, 8.73, 22.778], [2.312, 7.86, 22.814], [-1.829, 4.897, 22.818], [0.781, 3.846, 22.808], [4.948, 6.819, 22.776], [-1.954, 7.726, 22.798], [-6.098, 4.763, 22.798], [0.094, 9.251, 24.18], [-4.084, 6.302, 24.146], [5.647, 4.376, 24.121], [1.498, 1.418, 24.171], [2.886, 5.252, 24.145], [-1.213, 2.338, 24.172], [0.185, 6.312, 24.212], [-3.984, 3.389, 24.13], [-0.532, 11.717, 25.58], [-4.689, 8.765, 25.502], [0.805, 3.909, 25.581], [4.94, 6.856, 25.416], [-2.037, 7.715, 25.443], [-6.229, 4.77, 25.52], [2.199, 7.858, 25.597], [-1.93, 4.9, 25.543]]}}], "notes_on_the_results": {"notes": ["at electron barriers under 0.17 eV the Fermi level is inside r²SCAN's own conduction band, whose electrons may hold the barrier up", "the search could add or remove atoms at the chemical potentials given, as if from a reservoir, and the interface energy includes what that gained; had the two crystals been their only source, with pure elements left over or the alloy's proportions shifted, the same cells would give 1.30 J/m², or less if those elements reacted in turn", "the calculated gap is 0.2 to 0.4 eV narrower than the measured one"]}, "run_times": ["structure search with the learned potential PET-MAD (211 atoms): 1,033 s on 16 vCPUs (AMD EPYC).", "r²SCAN relaxation in our DFT code (211 atoms): 280 s on 60 vCPUs (Intel Xeon).", "r²SCAN single point in our DFT code (211 atoms): 1,150 s on 60 vCPUs (AMD EPYC)."]}